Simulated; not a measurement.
{"formula": "Mg2Cd2O3(OH)2", "space_group": "P-3m1", "property": "refractive index and optical absorption", "method": {"name": "r²SCAN+rVV10 by independent particles, moved to HSE06's gap, without excitons, local fields, phonons or spin–orbit coupling", "program": "dft", "known_error": "In our tests on 54 crystals with direct gaps over 1.2 eV, it missed the refractive index measured below the gap by 3% on average, while Abbe numbers were about a quarter too high, and absorption near the edge was often only half the measured."}, "notes": ["Local fields would lower the index and the absorption most for light polarised perpendicular to its layers. In our tests on four layered semiconductors, that index less the one within the layers was 0.2 to 0.6 too high, so a large birefringence may be half the real one, and a small one many times too small or of the wrong sign.", "The onsets share the error of HSE06's gap. In our tests on 31 oxides and halides of Zn, Cd, Ga, In, Ge, Sn or Sb, HSE06's gap was nearly always narrower than the measured one, by 0.55 eV on average.", "The remaining notes are on the crystal's structure and ground state.", "The gap of an oxide of Zn, Cd, In or tetravalent Sn in r²SCAN+rVV10 is often half the real one."], "structure": {"cell": {"a": 3.168, "c": 12.598}, "sites": [["Mg", "2c", 0, 0, 0.3191], ["Cd", "2d", "1/3", "2/3", 0.1125], ["O", "1a", 0, 0, 0], ["O", "2d", "1/3", "2/3", 0.3999], ["O", "2d", "1/3", "2/3", 0.7719], ["H", "2d", "1/3", "2/3", 0.4763]], "relaxed_in": "r²SCAN+rVV10", "starting_structure": "a calculated one, made by putting other elements into a structure from the Materials Project or the Crystallography Open Database and relaxing it with the learned potential PET-OMat"}, "values": {"refractive_index_at_long_wavelengths": 1.9, "electronic_permittivity": 3.6, "refractive_index_at_589_nm": 1.95, "refractive_index_at_589_nm_by_polarisation": {"across c": 1.95, "along c": 1.96}, "birefringence_at_long_wavelengths": 0.027, "birefringence_at_589_nm": 0.016, "abbe_number": 20, "onset_of_direct_absorption_at_1_per_μm_eV": 2.93, "onset_above_band_gap_eV": 0.18, "onset_of_direct_absorption_at_10_per_μm_eV": 4.34, "direct_absorption_at_589_nm_per_μm": 0, "efficiency_of_an_ideal_solar_cell_0.5_μm_thick_by_direct_absorption_percent": 4.3}, "ground_state": {"method": "r²SCAN+rVV10", "program": "dft", "energy_above_hull_meV_per_atom": 32, "magnetic_order": "none"}, "notes_on_the_results": {"notes": ["Every transition is moved up by 0.91 eV, which makes the least direct gap 2.75 eV, as in HSE06. That is also its band gap.", "The transition across r²SCAN+rVV10's least direct gap, at Γ, is weak: its Kane energy 2|p|²/m is 0.28 eV, as a mean over polarisations (0.42 across c and 0.00 along c). That is summed over the 2 transitions within about 0.03 eV of the lowest. The first transition at that point whose mean Kane energy is 1 eV or more lies 0.92 eV higher.", "Some polarisation reaches 1 per μm at 2.88 eV, and at 4.32 eV all of them do, a spread of 1.44 eV. By axis, it is first reached at 2.88 eV across c and 4.32 eV along c. In between, the strongest absorption falls back to 1.3 per μm, at 3.32 eV.", "Up to 10 eV, the mean ε₂, smoothed by 0.1 eV, has peaks of 2.6 at 7.3 eV and 2.3 at 9.2 eV.", "Sunlight (AM1.5G) offers 3.5 mA/cm² above the band gap of 2.75 eV, of which a film 500 nm thick on a mirror, with no reflection at its front, absorbs 1.9. With only the radiative loss of a perfect absorber with that gap, a film's efficiency would be 4.3%."]}, "run_times": {"this_property": ["HSE06 single point with band energies (11 atoms, 98 k-points, bands at 3 k-points): 14 s on 16 vCPUs (Intel Xeon).", "r²SCAN+rVV10 single point with independent-particle optics (11 atoms, 225 k-points, 74 bands, k·p interpolation between the k-points): 45 s on 4 vCPUs (Intel Xeon).", "r²SCAN+rVV10 single point with independent-particle optics (11 atoms, 225 k-points, 1 k-point for the optics, 16 empty bands): 22 s on 4 vCPUs (Intel Xeon).", "Together these used 8.2 vCPU-minutes."]}}